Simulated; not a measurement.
{"film": "amorphous In₂O₃", "guest": "Zr", "charge": "+4", "method": "Plane-wave PAW DFT in our DFT code, at Γ, in fixed periodic cells with one added atom of the guest. Many starts were proposed by a learned potential, and r²SCAN found every structure here, with a cutoff of 330 eV, coarse grids and a held total spin. Energies are single points at those structures, with a free spin and the program's search for lower electronic states, in r²SCAN, r²SCAN+rVV10 and PBEsol at 570 eV, and in HSE06 and DD-PBE0 at 510 eV. (The cutoffs are smooth, and the program's warnings quote their upper ends, 10% higher.) Another method may prefer another site, spin or path than r²SCAN's. DD-PBE0 is PBE0 with 1/ε∞ of exact exchange, here 0.23. A full shell with a wide gap was tested for a magnetic state only in r²SCAN. There is no spin–orbit coupling, and no thermal or zero-point term. A cell's highest filled and lowest empty Kohn–Sham levels are given where they lie at the guest, shifted for its images, which can put them outside the gap.", "cells": "The film is modelled by 6 periodic cells, with no surface, which were chosen from 8 for a low energy and a wide gap. First the learned potential PET-MAD-S 1.6 quenched them from the melt at a median rate of about 60 K/ps, with springs to keep hot anions from pairing. r²SCAN, in an earlier build of our DFT code, then aged each by keeping whichever of over 100 local disturbances lowered it, and r²SCAN+rVV10 relaxed it to zero stress. This record uses 2 of them.", "check_against_measurements": "This film and charge haven't been checked. In the method's main check, which it missed, singly charged ions' barriers in SiO₂ and As₂Se₃ were about a quarter too low. Six looser comparisons were from 56% too low to 31% too high, and four disputed or doubtful measurements were missed by factors of 2 to 9.", "known_errors": "Cells' barriers scatter by a median 21% of their mean. A missed chain leaves a barrier too high, and a missed site too low. Searched twice as hard from another seed, 11 barriers under 2.8 eV moved by a mean of 7% (37% at worst). Higher ones are usually too high: 11 moved by a mean of 12% (39% at worst), mostly downwards. The RPA, at r²SCAN's structures, differed from 113 full shells' barriers by a mean of 4%, and VASP's r²SCAN from 14 barriers by 1%. In cells four times as large, 9 barriers at charge +1 moved by a mean of 1.4%, and 3 other saddles weren't found again. Real films have rarer and deeper traps, and other defects, than a few small cells do.", "film_alone": {"atoms_in_a_cell": {"In": 42, "O": 63}, "density_g_per_cm3": 7.13, "r²SCAN_permittivity_at_Γ_as_a_median_of_three_cells": {"static": 15.25, "optical": 4.4}, "gap_at_Γ_eV": {"r²SCAN": 1.14, "r²SCAN+rVV10": 1.1, "PBEsol": 0.56, "HSE06": 2.1, "DD-PBE0": 2.64}}, "definitions": "A cell's barrier is the highest top on the lowest chain of hops found that takes the guest from its lowest site to a site at least 10 Å away, and counts from the lowest site. The search, in r²SCAN, pulled the guest from the low sites in many directions, ran elastic bands between some of them, converged the saddles that mattered, and relaxed to both sides of each. The other methods were run only at the first site and r²SCAN's one or two highest tops, so they can miss their own highest. It's that atom's own barrier, with no field and no other defect. The charge is the whole cell's, and the barrier has no correction for its images. The film's strain energy is that of its atoms as they stand, with the guest taken away, over the untouched film. Its lasting change compares the last site with the first, each emptied and relaxed. Two of the film's atoms count as bonded up to 0.33 Å over their covalent radii's sum, unless both are Si, Ge, B or P and they share two or more N, O or C neighbours. A bond is listed as broken or made only if their distance also changes by over 0.5 Å, and a metal's contacts with metals, Si or Ge aren't listed.", "this_charge's_mean_energy_over_the_stablest_at_mid-gap_eV": {"r²SCAN": 0.0, "HSE06": 0.0}, "mean_barrier_eV": {"r²SCAN": 5.36, "r²SCAN+rVV10": 5.38, "PBEsol": 4.94, "HSE06": 5.1, "DD-PBE0": 5.13}, "methods_spread_percent_of_r²SCAN's": 8, "methods_agree_on_the_cells'_order": true, "rates": {"about": "log₁₀ of the rate a second of such a move, from each method's mean barrier, with an assumed prefactor of 10¹³ a second, no field, and the film and the charge unchanged. An error of 0.2 eV is 1.5 powers of ten at 400 °C.", "100 °C": {"r²SCAN": -59.4, "r²SCAN+rVV10": -59.7, "PBEsol": -53.7, "HSE06": -55.9, "DD-PBE0": -56.3, "r²SCAN's_slowest_and_fastest_cells": [-64.0, -54.7]}, "400 °C": {"r²SCAN": -27.1, "r²SCAN+rVV10": -27.3, "PBEsol": -24.0, "HSE06": -25.2, "DD-PBE0": -25.4, "r²SCAN's_slowest_and_fastest_cells": [-29.7, -24.5]}}, "by_cell": {"cell 1": {"search": "5 paths that a learned potential proposed, 844 pulls and 30 bands met 543 sites and 71 converged saddles, in 44,689 force calls, of which the last 9,095 gained little or nothing.", "barrier_eV": {"r²SCAN": 5.7, "r²SCAN+rVV10": 5.75, "PBEsol": 5.3, "HSE06": 5.21, "DD-PBE0": 5.28}, "r²SCAN": {"lowest_site": {"film's_bonds_changed": {"broken": {"In–O": 55}, "made": {"In–O": 57}}, "neighbours_Å": "O 1.99, O 2.07, O 2.16, O 2.20, O 2.21, O 2.26, O 2.90", "guest's_Bader_charge_e": 2.68, "cell's_moment_μB": 0, "film's_strain_energy_eV": 6.55, "atoms_within_3.6_Å_of_the_guest_xyz": "O 0.59 -1.40 -1.28; O -1.82 -0.98 -0.19; O 1.86 -0.14 1.09; O -0.90 0.43 1.96; O -1.39 1.65 -0.49; O 1.37 1.33 -1.20; O -0.45 -2.27 1.76; O -1.14 0.27 -2.83; In 3.18 0.07 -0.64; In -2.94 0.35 -1.41; In -0.52 2.43 -2.17; In -2.82 -0.61 1.83; In 0.16 -0.81 3.33; O 1.17 2.86 1.63; In -1.88 -3.06 0.10"}, "highest_top": {"distance_from_the_lowest_site_Å": 1.9, "film's_bonds_changed_since_then": {"broken": {"In–O": 19}, "made": {"In–O": 17}}, "neighbours_Å": "O 2.00, O 2.00, O 2.10, O 2.10, O 2.22, O 2.63, O 2.82", "guest's_Bader_charge_e": 2.63, "cell's_moment_μB": 0, "highest_filled_level": {"over_the_film's_valence_edge_eV": -0.55, "share_on_the_guest": 0.0}, "film's_strain_energy_eV": 10.57, "atoms_within_3.6_Å_of_the_guest_xyz": "O 0.18 -1.97 -0.27; O 1.63 0.95 0.67; O -1.36 1.26 0.99; O -1.81 -0.27 -1.04; O 0.24 1.56 -1.56; O -1.34 -1.46 1.73; O 1.89 -0.63 -1.99; In -1.93 -2.22 -0.28; In -0.95 2.87 -0.23; In 2.37 1.40 -1.48; In -3.32 0.47 0.29; In -1.79 0.27 -2.97; In 3.32 -0.26 1.16; O 2.06 -0.54 2.85; In 0.25 -1.21 3.34"}, "hops": [{"top_eV": 5.7, "neighbours_at_the_top_Å": "O 2.00, O 2.00, O 2.10, O 2.10, O 2.22, O 2.63, O 2.82", "next_site_eV": 3.95, "neighbours_there_Å": "O 1.99, O 2.00, O 2.10, O 2.15, O 2.27, O 2.28", "guest_moves_Å": 3.2, "film's_largest_move_Å": 3.4, "lesser_sites_passed": 5}, {"top_eV": 5.1, "neighbours_at_the_top_Å": "O 1.95, O 1.97, O 2.04, O 2.05, O 2.77, O 2.92", "next_site_eV": 3.28, "neighbours_there_Å": "O 2.01, O 2.02, O 2.03, O 2.20, O 2.26, O 2.30, O 2.95", "guest_moves_Å": 1.5, "film's_largest_move_Å": 0.9, "lesser_sites_passed": 1}, {"top_eV": 5.07, "top_is": "the highest point of a pull or a band, as no saddle converged", "neighbours_at_the_top_Å": "O 1.98, O 2.01, O 2.03, O 2.10, O 2.16, O 2.98", "next_site_eV": 1.38, "neighbours_there_Å": "O 1.97, O 2.08, O 2.09, O 2.14, O 2.14, O 2.44", "guest_moves_Å": 2.8, "film's_largest_move_Å": 2.3, "lesser_sites_passed": 1}, {"top_eV": 2.91, "top_is": "the highest point of a pull or a band, as no saddle converged", "neighbours_at_the_top_Å": "O 2.00, O 2.02, O 2.10, O 2.10, O 2.11, O 2.99", "next_site_eV": 1.3, "neighbours_there_Å": "O 2.00, O 2.05, O 2.05, O 2.07, O 2.15, O 2.60", "guest_moves_Å": 2.6, "film's_largest_move_Å": 3.2, "lesser_sites_passed": 2}, {"top_eV": 4.27, "top_is": "the highest point of a pull or a band, as no saddle converged", "neighbours_at_the_top_Å": "O 1.93, O 2.04, O 2.04, O 2.04, O 2.48, O 2.77", "next_site_eV": 2.65, "neighbours_there_Å": "O 1.99, O 2.01, O 2.13, O 2.15, O 2.16, O 2.30", "guest_moves_Å": 1.3, "film's_largest_move_Å": 1.4}, {"top_eV": 4.35, "neighbours_at_the_top_Å": "O 1.94, O 2.02, O 2.05, O 2.16, O 2.24, O 2.94, O 2.96", "next_site_eV": 3.79, "neighbours_there_Å": "O 1.96, O 2.02, O 2.16, O 2.20, O 2.23, O 2.45, O 2.62", "guest_moves_Å": 2.0, "film's_largest_move_Å": 2.1}], "film's_bonds_changed_at_the_end": {"broken": {"In–O": 26}, "made": {"In–O": 24}}, "lasting_change_in_the_film_eV": -1.79}}, "cell 2": {"search": "20 paths that a learned potential proposed, 337 pulls and 12 bands met 315 sites and 63 converged saddles, in 21,449 force calls, of which the last 4,932 gained little or nothing. It had gone on from a lower site that was found after it first ended.", "barrier_eV": {"r²SCAN": 5.01, "r²SCAN+rVV10": 5.01, "PBEsol": 4.58, "HSE06": 4.99, "DD-PBE0": 4.98}, "r²SCAN": {"lowest_site": {"film's_bonds_changed": {"broken": {"In–O": 23}, "made": {"In–O": 23}}, "neighbours_Å": "O 1.96, O 1.97, O 2.03, O 2.04, O 2.15", "guest's_Bader_charge_e": 2.62, "cell's_moment_μB": 0, "film's_strain_energy_eV": 6.16, "atoms_within_3.6_Å_of_the_guest_xyz": "O 0.10 -0.87 1.75; O 1.63 0.24 -1.07; O -0.18 -1.80 -0.90; O -1.93 0.40 -0.52; O 0.12 2.15 -0.13; In -2.38 -1.64 -1.10; In 1.10 2.17 -2.02; O 0.15 1.97 2.65; O 2.70 0.92 1.75; In 1.30 0.09 3.14; In 1.64 2.86 1.17; O -0.63 1.60 -3.11"}, "highest_top": {"distance_from_the_lowest_site_Å": 3.3, "film's_bonds_changed_since_then": {"broken": {"In–O": 32}, "made": {"In–O": 28}}, "neighbours_Å": "O 2.01, O 2.06, O 2.08, O 2.19, O 2.20, O 2.45, O 2.85", "guest's_Bader_charge_e": 2.62, "cell's_moment_μB": 0, "film's_strain_energy_eV": 10.36, "atoms_within_3.6_Å_of_the_guest_xyz": "O -0.47 -0.97 -1.69; O -1.74 1.02 0.41; O 0.83 1.05 1.58; O 1.72 0.91 -1.01; O 1.33 -1.55 0.82; O -1.50 -1.67 0.98; In -2.45 -0.87 -0.86; O -0.40 1.89 -2.09; In 2.87 -0.78 -0.41; In 2.18 2.36 0.47; In -0.76 1.38 2.90; In 1.97 -0.61 2.65"}, "hops": [{"top_eV": 5.01, "neighbours_at_the_top_Å": "O 2.01, O 2.06, O 2.08, O 2.19, O 2.20, O 2.45, O 2.85", "next_site_eV": 1.32, "neighbours_there_Å": "O 1.99, O 2.02, O 2.11, O 2.14, O 2.16, O 2.41, O 2.88", "guest_moves_Å": 5.3, "film's_largest_move_Å": 2.8, "lesser_sites_passed": 9}, {"top_eV": 2.26, "neighbours_at_the_top_Å": "O 1.98, O 2.01, O 2.05, O 2.08, O 2.28, O 2.71", "next_site_eV": 1.47, "neighbours_there_Å": "O 2.02, O 2.04, O 2.07, O 2.08, O 2.19, O 2.27", "guest_moves_Å": 2.1, "film's_largest_move_Å": 2.3, "lesser_sites_passed": 2}, {"top_eV": 3.88, "neighbours_at_the_top_Å": "O 1.94, O 2.04, O 2.06, O 2.08, O 2.15, O 2.63", "next_site_eV": 2.54, "neighbours_there_Å": "O 1.97, O 2.01, O 2.11, O 2.14, O 2.14, O 2.44, O 2.68", "guest_moves_Å": 3.0, "film's_largest_move_Å": 2.7, "lesser_sites_passed": 3}, {"top_eV": 3.72, "neighbours_at_the_top_Å": "O 1.94, O 1.95, O 2.00, O 2.12, O 2.56", "next_site_eV": 1.72, "neighbours_there_Å": "O 1.98, O 2.05, O 2.06, O 2.07, O 2.10, O 2.53", "guest_moves_Å": 2.5, "film's_largest_move_Å": 1.6, "lesser_sites_passed": 8}, {"top_eV": 2.62, "neighbours_at_the_top_Å": "O 1.96, O 2.02, O 2.05, O 2.06, O 2.51, O 2.60", "next_site_eV": 0.67, "neighbours_there_Å": "O 1.96, O 2.08, O 2.14, O 2.15, O 2.18, O 2.20, O 3.01", "guest_moves_Å": 2.3, "film's_largest_move_Å": 2.4, "lesser_sites_passed": 5}, {"top_eV": 2.85, "neighbours_at_the_top_Å": "O 1.98, O 2.02, O 2.11, O 2.18, O 2.27, O 2.67, O 2.94", "next_site_eV": 2.64, "neighbours_there_Å": "O 2.02, O 2.08, O 2.09, O 2.18, O 2.22, O 2.39", "guest_moves_Å": 1.3, "film's_largest_move_Å": 1.1}], "film's_bonds_changed_at_the_end": {"broken": {"In–O": 33}, "made": {"In–O": 30}}, "lasting_change_in_the_film_eV": 1.73}}}, "doubts": ["Some of these results are doubtful; see the notes after them."], "notes_on_the_results": {"doubts": ["In cell 2 the guest leaves the film damaged, so a lower way probably exists, which may be a collective one."]}, "run_times": ["further relaxations at one charge, in r²SCAN at the searches' cutoff, in our DFT code, 2 runs (106 atoms): 76 to 77 s each on one H100.", "a stretch of the search for hops, in r²SCAN at the searches' cutoff, in our DFT code, 8 runs (106 atoms): 330 to 2,041 s each on one H100.", "searches for saddles and their ends with a learned potential, and not DFT, 6 runs (106 atoms): 661 to 945 s each on one shared H100.", "saddles from proposed paths, in r²SCAN at the searches' cutoff, in our DFT code, 3 runs (106 atoms): 104 to 253 s each on one H100.", "bands that could complete a lower chain, in r²SCAN at the searches' cutoff, in our DFT code, 2 runs (106 atoms): 43 to 62 s each on one H100.", "single points in r²SCAN, with the search for lower states, in our DFT code, 9 runs (105 to 106 atoms): 141 to 1,000 s each on 8 vCPUs (AMD EPYC 9755).", "single points in r²SCAN, then r²SCAN+rVV10, then PBEsol, with the search for lower states, in our DFT code, 4 runs (106 atoms): 206 to 280 s each on 8 vCPUs (AMD EPYC 9755).", "single points in HSE06, then DD-PBE0, with the search for lower states, in our DFT code, 4 runs (106 atoms): 28 to 45 s each on one H100.", "relaxations of the film with the guest taken out, in r²SCAN at the searches' cutoff, in our DFT code, 3 runs (105 atoms): 496 to 1,228 s each on 4 vCPUs (AMD EPYC 9755)."]}